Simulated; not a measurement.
{"formula": "K2MgPuS4", "space_group": "P2/m", "property": "relaxed structure and formation energy", "method": {"name": "r²SCAN", "program": "dft", "known_error": "On compounds of Pa to Cm in our tests, with or without rVV10, it missed over 50 measured formation enthalpies by 0.07 to 0.08 eV per atom and 147 volumes by 2.2% on average."}, "notes": ["A learned potential took the relaxation's first steps, and DFT finished it. No distortion of lower symmetry was looked for, except any that an order of spins or orbitals brings, so the crystal may be unstable against one.", "The values with spin–orbit coupling rest on a further run, with no atom moved and the spins started along c. All the others leave it out. With Pa to Cm we haven't tested the coupling's effect on the formation energy against measurement, and it can differ much between functionals and between programs.", "The hull is built from a list of measured and predicted phases of these elements, in the same method. Most of those were relaxed by a learned potential and then loosely by DFT, which in a few left the potential's cell as it was.", "In our tests the cohesive energies of Th to Cm missed by up to 1 eV per atom.", "The density takes Pu's mass number as 244.", "A label such as K1 counts that element's sites, in the structure's order.", "Our list of phases has no other structure of this formula, so none was compared.", "A partly filled 5f shell has several states in r²SCAN, and a calculation can end in one that is up to 0.1 eV per atom above the lowest, with another gap and another ranking of the magnetic orders.", "The moments on plutonium are the spins alone, without the orbital moment, which opposes the spin and is usually as large or larger. The real moments on plutonium, and their order, may be quite different, or they may vanish. With five 5f electrons plutonium's real moment is about 1 μB at most, and with six it is zero, so a larger spin here doesn't mean a larger real moment.", "Plutonium has no stable isotope, so this crystal is radioactive.", "r²SCAN can choose the wrong magnetic order, or give one to a crystal that really has none."], "caution": "Some of these results are doubtful; see the notes after them.", "structure": {"cell": {"a": 6.736, "b": 4.037, "c": 7.64, "beta": 107.69}, "sites": [["K", "1a", 0, 0, 0], ["K", "1e", 0.5, 0.5, 0], ["Mg", "1f", 0, 0.5, 0.5], ["Pu", "1g", 0.5, 0, 0.5], ["S", "2m", 0.2327, 0, 0.6953], ["S", "2n", 0.2642, 0.5, 0.3008]], "relaxed_in": "r²SCAN", "before_relaxation": {"source": "a calculated one from the Alexandria database", "space_group": "P2/m", "cell": {"a": 6.778, "b": 4.027, "c": 7.673, "beta": 107.7}, "sites": [["K", "1a", 0, 0, 0], ["K", "1e", 0.5, 0.5, 0], ["Mg", "1f", 0, 0.5, 0.5], ["Pu", "1g", 0.5, 0, 0.5], ["S", "2m", 0.2309, 0, 0.6917], ["S", "2n", 0.2677, 0.5, 0.3015]]}}, "values": {"formation_energy_eV_per_atom": -1.698, "energy_above_hull_meV_per_atom": 27, "cohesive_energy_eV_per_atom": 4.01, "band_gap_eV": 0.59, "gap_is_direct": false, "least_direct_gap_eV": 0.89, "density_g_per_cm3": 3.98, "volume_Å3_per_atom": 24.74, "magnetic_order": "ferromagnetic", "kind_of_order_is_decided_in_this_method": false, "net_moment_μB_per_formula_unit": 4.0, "formation_energy_with_spin_orbit_eV_per_atom": -1.708, "band_gap_with_spin_orbit_eV": 0.52, "dimensions_of_bonding": 3, "is_polar": false, "nearest_neighbours_Å": {"Pu–S": 2.66, "Mg–S": 2.67, "K–S": 3.17}, "neighbours": {"K1": "6 S (4 at 3.17 and 2 at 3.18 Å) [KS₆ octahedron, angles 76 to 104°]", "K2": "6 S (2 at 3.17 and 4 at 3.19 Å) [KS₆ octahedron, angles 77 to 103°]", "Mg": "6 S (2 at 2.67 and 4 at 2.71 Å) [MgS₆ octahedron, angles 84 to 96°]", "Pu": "6 S (2 at 2.66 and 4 at 2.73 Å) [PuS₆ octahedron, angles 85 to 95°]", "S1": "1 Pu at 2.66 Å, 2 Mg at 2.71 Å and 3 K (1 at 3.18 and 2 at 3.19 Å)", "S2": "1 Mg at 2.67 Å, 2 Pu at 2.73 Å and 3 K at 3.17 Å"}, "shortest_distances_of_other_pairs_Å": {"K–K": 3.93, "Mg–Pu": 3.93}, "lowest_mixture_of_other_formulas": [{"formula": "K2PuS3", "space_group": "C2/m", "share_of_atoms": 0.75, "formation_energy_eV_per_atom": -1.741, "structure_is_from": "Alexandria"}, {"formula": "MgS", "space_group": "Fm-3m", "share_of_atoms": 0.25, "formation_energy_eV_per_atom": -1.677, "structure_is_from": "the Materials Project"}], "energy_above_that_mixture_meV_per_atom": 27}, "notes_on_the_results": {"notes": ["A run with spin–orbit coupling can settle in several states, so it was started both afresh and from the saved density of a run without the coupling. The start from the density gives the values with the coupling, since it ended 15 meV per Pu atom below the fresh start, which had a gap of 0.74 eV. These starts can't rule out a still lower state. Each run that read the density was on the DFT code, and its time includes a repeat of the run that saved it.", "Through its 6 S, Mg shares edges with 2 Mg and 4 Pu. Through its 6 S, Pu shares edges with 4 Mg and 2 Pu. That count leaves out K.", "The formation energy is relative to bcc K, hcp Mg, distorted δ-Pu (not its usual form, antiferromagnetic in r²SCAN, unlike the real metal) and orthorhombic S₈.", "The magnetic order is undecided, since the lowest states are too close to rank with confidence.", "The band gap is indirect, from the zone-boundary point k = (0.5, 0, −0.5) to the zone-boundary point k = (0, 0.5, 0.5). Both edges of the gap belong to the majority spin. The least direct gap within one spin lies at a point near k = (0.44, 0, −0.36). r²SCAN puts the filled 5f levels of plutonium too high and the empty ones too low, so the real gap may be much wider than r²SCAN's. Here k is in the reciprocal axes of the conventional cell."]}, "run_times": {"relaxation_and_ground_state": ["The learned potential PET-OMat, first guess at the structure, which DFT may not use (8 atoms): 8 s on 4 vCPUs (AMD EPYC).", "r²SCAN single point, 5 runs (8 atoms, spin-polarised): from 32 s to 36 s (both of those: 96 k-points, light settings) on 4 vCPUs (Intel Xeon), summing to 2.8 min.", "r²SCAN single point, 10 runs (spin-polarised): from 7 s (16 atoms, 48 k-points, light settings) to 32 s (8 atoms, 256 k-points) on 16 vCPUs, summing to 2.8 min.", "r²SCAN relaxation (8 atoms, 100 k-points, spin-polarised, 7 steps): 35 s on 16 vCPUs (AMD EPYC).", "r²SCAN single point with band energies, 3 runs (8 atoms, 200 k-points, spin-polarised): from 11 s (bands at 44 k-points) to 35 s (bands at 187 k-points) on 16 vCPUs, summing to 66 s.", "r²SCAN single point with band energies (8 atoms, 60 k-points, bands at 17 k-points, spin-polarised): 26 s on 4 vCPUs (Intel Xeon).", "r²SCAN+SOC single point with band energies, 2 runs (8 atoms, 60 k-points): 47 s (bands at 17 k-points) and 73 s (with a search for the band edges over many further k-points) on 16 vCPUs.", "r²SCAN+SOC single point with band energies (8 atoms, 60 k-points, bands at 17 k-points): 2.5 min on 4 vCPUs (Intel Xeon).", "Together these used 2.1 vCPU-hours."]}}